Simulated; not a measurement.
{"formula": "Li2PbPuS4", "space_group": "P2/m", "property": "magnetic ground state among collinear orders", "method": {"name": "r²SCAN", "program": "dft", "known_error": "On compounds of Ce, Yb and the actinides in our tests, it told rightly whether a magnet has a net moment or is an antiferromagnet in 29 of 41, and gave moments to 30 of 43 that have no magnetic order."}, "notes": ["The moments are spins alone, and a site's is that within a sphere whose radius is about 0.4 of its atom's shortest bond.", "A label such as S1 counts that element's sites, in the structure's order.", "The values with spin–orbit coupling rest on a further run, with no atom moved and the spins started along c. All the others leave it out. A small change in an actinide's spin doesn't show that the coupling matters little.", "A partly filled 5f shell has several states in r²SCAN, and a calculation can end in one that is up to 0.1 eV per atom above the lowest, with another gap and another ranking of the magnetic orders.", "The moments on plutonium are the spins alone, without the orbital moment, which opposes the spin and is usually as large or larger. The real moments on plutonium, and their order, may be quite different, or they may vanish. With five 5f electrons plutonium's real moment is about 1 μB at most, and with six it is zero, so a larger spin here doesn't mean a larger real moment.", "This is the lowest state found from eight collinear starts.", "r²SCAN puts the filled 5f levels of plutonium too high and the empty ones too low, so the real gap may be much wider than r²SCAN's."], "structure": {"cell": {"a": 6.595, "b": 3.996, "c": 7.099, "beta": 111.05}, "sites": [["Li", "1a", 0, 0, 0], ["Li", "1f", 0, 0.5, 0.5], ["Pb", "1e", 0.5, 0.5, 0], ["Pu", "1g", 0.5, 0, 0.5], ["S", "2m", 0.2462, 0, 0.7172], ["S", "2n", 0.2469, 0.5, 0.263]], "relaxed_in": "r²SCAN", "starting_structure": "a calculated one from the Alexandria database"}, "values": {"magnetic_order": "antiferromagnetic", "kind_of_order_is_decided_in_this_method": true, "net_moment_μB_per_formula_unit": 0.0, "site_moments_μB": {"Pu": [4.08, -4.08], "S1": [0.09, -0.09]}, "with_spin_orbit": {"sizes_of_spin_moments_μB": {"Pu": 3.86}}, "without_it_on_the_same_k_points": {"sizes_of_spin_moments_μB": {"Pu": 4.08}}, "list_of_orders": null}, "ground_state": {"method": "r²SCAN", "program": "dft", "energy_above_hull_meV_per_atom": 42}, "notes_on_the_results": {"notes": ["A run with spin–orbit coupling can settle in several states, so it was started both afresh and from the saved density of a run without the coupling. The start from the density gives the values with the coupling, since it ended 142 meV per Pu atom below the fresh start, which had a gap of 0.11 eV. These starts can't rule out a still lower state. Each run that read the density was on the DFT code, and its time includes a repeat of the run that saved it.", "Spins are opposed in all of the Pu–Pu pairs at 4.00 Å. The spins form alternating (1 1 −1) layers, 3.3 Å apart.", "The runs that ranked the magnetic orders may have filled the f orbitals differently, so their differences in energy aren't given."]}}